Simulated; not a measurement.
{"material": "PtTeSe on Sb₂Te₃", "family": "stacked monolayers of unlike semiconductors", "design": {"first": "Sb2Te3", "second": "PtTeSe"}, "what": "The band offsets of one monolayer on another. The barrier for an electron is the second sheet's conduction edge less the first's, and for a hole the first's valence edge less the second's. Where a sheet's two faces are of different elements, the one named last faces the other sheet. A polar sheet's free structure may be given either way up. No sheet's stability was tested. Structures are Cartesian, in Å.", "method": "Each free sheet is relaxed in r²SCAN+rVV10 within its structure type, after a rough relaxation in PBEsol. Its band edges against the vacuum are HSE06's, with r²SCAN's shift by spin–orbit coupling. A slightly strained common cell, relaxed in r²SCAN+rVV10, adds the dipole that joining makes. It stands for a twisted or incommensurate stack, on which the spacing and binding depend. The sheets' mixing of states and screening of each other are left out, as are excitons, and an alloy is one ordered cell. All is in VASP, without spin polarisation.", "check_against_measurements": {"summary": "No barrier for electrons was scored against a measurement in this family. Five between dichalcogenides of Mo, W or Pt were missed by 0.07 eV on average (Baranowski 2017, Li 2021, Catanzaro 2023, Zhao 2024, Zhang 2025). The one that was found for another sheet, from MoS₂ into BN, is converted from two measurements for holes that disagree (Xing 2020, Huberich 2026), and the calculation is 1.3 eV under their mean. The barrier for holes failed its check, mostly through doubtful measurements that it missed by up to 2.8 eV, as from WSe₂ into SnS₂ (Zribi 2019). It was 0.4 to 0.5 eV too small into BN from three dichalcogenides (Ulstrup 2019, Sushko 2020, Magorrian 2022), and 0.4 too large from MoSe₂ into PbI₂ (Xiao 2020). From WS₂ into GaS it is 0.97 eV, against 0.58 for stoichiometric GaS and 0.92 for a sulphur-poor film (Lu 2021). The least change below is a guess from those misses. No binding energy was checked.", "properties": {"barrier for electrons": {"bar": "unchecked", "least_change_taken_as_resolved": "0.6 eV"}}, "failed": {"barrier for holes": "an error in a change of 1.12 eV, against a bar of 0.35 and 1.07 for predicting no change, mostly through three doubtful measurements among nine"}}, "caution": "Some of these results are doubtful; see the notes after them.", "first": {"name": "Sb2Te3", "formula": "Sb2Te3", "structure_type": "five planes, like Bi₂Te₃", "edges_against_the_facing_vacuum_eV": {"r2SCAN": {"valence": -5.108, "conduction": -4.169}, "HSE06": {"valence": -5.252, "conduction": -4.156}, "HSE06_with_spin_orbit_shift": {"valence": -5.186, "conduction": -4.468}}, "edges_in_this_cell's_zone": ["0.35 Å⁻¹ from Γ", "Γ"], "gap_eV": 0.718, "least_direct_gap_eV": 0.953, "vacuum_rise_from_far_to_facing_side_eV": 0.0, "before_relaxing": {"symbols": ["Te", "Sb", "Te", "Sb", "Te"], "cell": [[4.245, 0.0, 0.0], [-2.1225, 3.676278, 0.0], [0.0, 0.0, 19.66]], "positions": [[0.0, 0.0, 7.0], [0.0, 2.450852, 8.415], [2.1225, 1.225426, 9.83], [0.0, 0.0, 11.245], [0.0, 2.450852, 12.66]]}, "relaxed": {"symbols": ["Te", "Sb", "Te", "Sb", "Te"], "cell": [[4.262789, 0.0, 0.0], [-2.131394, 3.691684, 0.0], [0.0, 0.0, 21.381159]], "positions": [[0.0, 0.0, 7.0], [0.0, 2.461122, 8.701821], [2.131394, 1.230561, 10.690579], [-0.0, 0.0, 12.679337], [0.0, 2.461122, 14.381159]]}}, "second": {"name": "PtTeSe", "formula": "PtTeSe", "structure_type": "octahedra, like CdI₂", "edges_against_the_facing_vacuum_eV": {"r2SCAN": {"valence": -5.848, "conduction": -4.722}, "HSE06": {"valence": -5.997, "conduction": -4.565}, "HSE06_with_spin_orbit_shift": {"valence": -5.727, "conduction": -4.596}}, "edges_in_this_cell's_zone": ["Γ", "0.82 Å⁻¹ from Γ"], "gap_eV": 1.131, "least_direct_gap_eV": 1.656, "vacuum_rise_from_far_to_facing_side_eV": 0.883, "before_relaxing": {"symbols": ["Se", "Pt", "Te"], "cell": [[3.6608, 0.0, 0.0], [-1.8304, 3.170346, 0.0], [0.0, 0.0, 17.188142]], "positions": [[-0.0, 2.113564, 7.0], [0.0, 0.0, 8.444454], [1.8304, 1.056782, 10.188142]]}, "relaxed": {"symbols": ["Se", "Pt", "Te"], "cell": [[3.832608, 0.0, 0.0], [-1.916304, 3.319136, 0.0], [0.0, 0.0, 16.727501]], "positions": [[-0.0, 2.212757, 7.0], [-0.0, 0.0, 8.309944], [1.916304, 1.106379, 9.727501]]}}, "alignment": "type I, with both carriers lowest in Sb₂Te₃", "barriers_from_first_into_second_eV": {"electron": 0.095, "hole": 0.319}, "stack": {"principal_strains": [[0.0193, 0.0193], [-0.0182, -0.0182]], "spacing_A": 3.372, "rigid_binding_meV_per_A2": 16.32, "rise_of_second_sheet_by_the_dipole_eV": 0.222, "before_relaxing": {"symbols": ["Te", "Sb", "Te", "Sb", "Te", "Te", "Sb", "Te", "Sb", "Te", "Te", "Sb", "Te", "Sb", "Te", "Se", "Pt", "Te", "Se", "Pt", "Te", "Se", "Pt", "Te", "Se", "Pt", "Te"], "cell": [[7.525612, 0.0, 0.0], [-3.762806, 6.51737, 0.0], [0.0, 0.0, 27.53766]], "positions": [[-0.0, 4.344914, 7.0], [2.508536, 4.344914, 8.701821], [1.254268, 2.172458, 10.690579], [-0.0, 4.344914, 12.679337], [2.508536, 4.344914, 14.381159], [0.0, 0.0, 7.0], [2.508537, 0.0, 8.701821], [-2.508538, 4.344914, 10.690579], [0.0, 0.0, 12.679337], [2.508537, 0.0, 14.381159], [3.762806, 2.172457, 7.0], [-1.254269, 2.172457, 8.701821], [5.017074, 1e-06, 10.690579], [3.762806, 2.172457, 12.679337], [-1.254269, 2.172457, 14.381159], [0.31, 2.342457, 17.810159], [-1.571403, 3.428685, 19.120103], [5.954209, 1.256228, 20.53766], [4.072805, 2.342457, 17.810159], [2.191403, 3.428685, 19.120103], [2.191403, 1.256228, 20.53766], [-1.571404, 5.601142, 17.810159], [0.31, 0.17, 19.120103], [4.072806, 4.514913, 20.53766], [2.191402, 5.601142, 17.810159], [4.072806, 0.17, 19.120103], [0.31, 4.514913, 20.53766]]}, "relaxed": {"symbols": ["Te", "Sb", "Te", "Sb", "Te", "Te", "Sb", "Te", "Sb", "Te", "Te", "Sb", "Te", "Sb", "Te", "Se", "Pt", "Te", "Se", "Pt", "Te", "Se", "Pt", "Te", "Se", "Pt", "Te"], "cell": [[7.525612, 0.0, 0.0], [-3.762806, 6.51737, 0.0], [0.0, 0.0, 27.46924]], "positions": [[-0.001401, 4.347374, 7.0], [2.507648, 4.34808, 8.67391], [1.244471, 2.17383, 10.637155], [0.002665, 4.33988, 12.602445], [2.518085, 4.314198, 14.287206], [0.00042, 1.1e-05, 7.00511], [2.507402, -0.004603, 8.67244], [5.021113, 4.355375, 10.63259], [-0.003874, 0.004688, 12.600203], [2.523968, 0.035686, 14.275628], [3.763344, 2.172343, 7.001714], [6.270863, 2.174428, 8.671701], [5.022865, -0.009132, 10.634188], [3.762173, 2.173761, 12.613159], [6.246805, 2.171255, 14.297956], [0.328133, 2.346404, 17.654963], [-1.569381, 3.415702, 19.003385], [5.952979, 1.24284, 20.46924], [4.065762, 2.342259, 17.646231], [2.195959, 3.436356, 19.000226], [2.188938, 1.265999, 20.46505], [-1.577064, 5.575894, 17.671104], [0.312325, 0.170494, 19.001727], [4.081871, 4.516514, 20.464353], [2.183901, 5.618847, 17.662064], [4.066489, 0.171253, 19.002532], [0.308426, 4.51397, 20.461396]]}}, "notes_on_the_results": {"warnings": ["One barrier is too near zero for this method to settle the type of alignment."]}, "run_times": ["r²SCAN+rVV10 relaxation of a free sheet in VASP, on 8×8 k-points, 2 runs (3 to 5 atoms): 278 to 645 s each on 16 vCPUs (AMD EPYC, Intel Xeon).", "r²SCAN and HSE06 bands of a free sheet in VASP, on 12×12 k-points, 2 runs (3 to 5 atoms): 87 to 214 s each on 16 vCPUs (Intel Xeon).", "r²SCAN bands of a free sheet with spin–orbit coupling in VASP, on 24×24 k-points, 2 runs (3 to 5 atoms): 425 to 518 s each on 16 vCPUs (AMD EPYC).", "r²SCAN+rVV10 search for the stack's spacing in VASP, on 3×3 k-points (27 atoms): 521 s on 16 vCPUs (AMD EPYC).", "r²SCAN+rVV10 relaxation of the stack in VASP, on 3×3 k-points (27 atoms): 979 s on 16 vCPUs (AMD EPYC).", "r²SCAN+rVV10 energy and dipole of the stack in VASP, on 3×3 k-points (27 atoms): 258 s on 16 vCPUs (AMD EPYC).", "r²SCAN+rVV10 energy and dipole of the stack's lower sheet in VASP, on 3×3 k-points (15 atoms): 162 s on 16 vCPUs (AMD EPYC).", "r²SCAN+rVV10 energy and dipole of the stack's upper sheet in VASP, on 3×3 k-points (12 atoms): 170 s on 16 vCPUs (AMD EPYC)."]}